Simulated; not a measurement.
{"formula": "RbTlWBr6", "space_group": "P-31c", "property": "electric field gradients and quadrupole couplings", "method": {"name": "r²SCAN+U+rVV10 (U = 3 eV on W)", "program": "dft", "known_error": "In our tests on 74 crystals, none a known magnet or with a U, 83 quadrupole couplings lay typically 10% from the measured ones, but small ones can be far off, and in four salts with nearly degenerate d orbitals Fe's Mössbauer splittings were mostly 1.6 to 3 times too large."}, "notes": ["The gradients are for atoms at rest. Vzz is the tensor's principal value of largest size. A coupling is the size of eQVzz/h, for the isotope's tabulated quadrupole moment Q (Stone, IAEA, INDC(NDS)-0833, 2021).", "Spin–orbit coupling is left out, which can move the gradients at and beside Tl and W. In our tests it moved some heavy elements' by next to nothing, and Bi's in Bi₂Se₃ by over half.", "We haven't compared a gradient at Tl and W with measurement, so the known error doesn't cover it.", "The gradients are those of the magnetic state, whose order, uneven filling of the orbitals or slight distortion can give a site a gradient or an asymmetry that the structure's symmetry forbids. Where it makes a site's atoms differ, the largest is given. An NQR line leaves out the hyperfine field of that order, which would split it.", "The remaining notes are on the crystal's structure and ground state.", "The magnetic orders were compared without spin–orbit coupling, which is strong on W, and can change which is lowest.", "r²SCAN+U+rVV10 can choose the wrong magnetic order, or give one to a crystal that really has none."], "caution": "The crystal's structure or ground state is in some doubt; see the notes after the results.", "structure": {"cell": {"a": 7.915, "c": 12.195}, "sites": [["Rb", "2b", 0, 0, 0], ["Tl", "2c", "1/3", "2/3", 0.25], ["W", "2d", "2/3", "1/3", 0.25], ["Br", "12i", 0.068, 0.4059, 0.6284]], "relaxed_in": "r²SCAN+U+rVV10 (U = 3 eV on W)", "starting_structure": "a calculated one from the Alexandria database"}, "values": {"sites": {"Rb": {"Vzz_1e21_V_per_m2": 1.56, "asymmetry": 0.0, "isotope": "87Rb", "quadrupole_coupling_size_MHz": 5.03, "highest_NQR_line_MHz": 2.51}, "Tl": {"Vzz_1e21_V_per_m2": 7.69, "asymmetry": 0.0}, "W": {"Vzz_1e21_V_per_m2": 28.6, "asymmetry": 0.0}, "Br": {"Vzz_1e21_V_per_m2": 26.8, "asymmetry": 0.36, "Vzz_axis": "towards a neighbouring W", "isotope": "79Br", "quadrupole_coupling_size_MHz": 200, "highest_NQR_line_MHz": 102}}}, "ground_state": {"method": "r²SCAN+U+rVV10", "program": "dft", "energy_above_hull_meV_per_atom": 97, "magnetic_order": "ferromagnetic"}, "notes_on_the_results": {"notes": ["By Löwdin's projections, Br's p orbital along the axis of Vzz holds 1.65 electrons, and the two across it 1.88 each on average. These counts move charge from anions to cations, so they compare only between sites with like neighbours, and to about 0.03 electron. In our tests such counts followed large changes of a gradient, but not always those of about 10%.", "The remaining notes are on the crystal's structure and ground state.", "The electrons with a U may settle in several states, and this is the lowest that a search found in this cell.", "The gap in r²SCAN+U+rVV10 may be too narrow, but a U on Mo or W can also open a gap in a crystal that is really a metal."]}, "run_times": {"this_property": ["r²SCAN+U+rVV10 single point with electric field gradients (18 atoms, 108 k-points, spin-polarised): 28 s on 16 vCPUs (Intel Xeon).", "r²SCAN+U+rVV10 single point (18 atoms, 108 k-points, spin-polarised): 41 s on 16 vCPUs (Intel Xeon).", "Together these used 18 vCPU-minutes."]}}